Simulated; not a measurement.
{"formula": "MgCoGa4", "space_group": "Pmma", "property": "Bader charges", "method": {"name": "r²SCAN, with Bader's analysis of the density", "program": "our DFT code", "known_error": "In our tests on over 100 crystals, our DFT code's and VASP's mean charges of an element differed by 0.01 e in the median, and by about 0.3 e at most, in perchlorates, where our DFT code's match a calculation with all the electrons."}, "notes": ["Sites are numbered by element in the order of the structure's list, and are given only where an element's atoms differ by 0.05 e or more.", "A Bader charge is not an oxidation state: in a salt it's usually smaller, and in an alloy it also counts how the atoms share the space.", "Our own script averages the atoms' charges, and gives any maximum of the density on a bond between two like atoms of a non-metal or metalloid to those atoms.", "Electrons between the atoms, as in an electride, count as an atom's unless the density has a maximum there.", "The remaining notes are on the crystal's structure and ground state.", "r²SCAN puts the magnetic metals Cr, Fe and Co too low in energy beside many of their compounds, so one that has been made can seem unstable, most of all where that element is among its competing phases."], "structure": {"cell": {"a": 7.789, "b": 3.762, "c": 6.459}, "sites": [["Mg", "2e", 0.25, 0, 0.4073], ["Co", "2e", 0.25, 0, 0.809], ["Ga", "2a", 0, 0, 0], ["Ga", "2f", 0.25, 0.5, 0.0688], ["Ga", "4j", 0.0668, 0.5, 0.6853]], "relaxed_in": "r²SCAN", "starting_structure": "a calculated one from the Alexandria database"}, "values": {"mean_charges_e": {"Mg": 1.59, "Co": -0.83, "Ga": -0.19}, "charges_of_unlike_sites_e": {"Ga1": 0.07, "Ga2": -0.35, "Ga3": -0.24}, "mean_basin_volumes_Å3": {"Mg": 6.8, "Co": 15.0, "Ga": 18.2}}, "ground_state": {"method": "r²SCAN", "program": "our DFT code", "energy_above_hull_meV_per_atom": 21, "magnetic_order": "none"}, "run_times": {"this_property": ["Our DFT code, r²SCAN single point with Bader charges (12 atoms, 480 k-points): 22 s on 16 vCPUs (AMD EPYC)."]}}